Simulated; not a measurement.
{"formula": "Hg3In2S6", "space_group": "R3", "property": "Bader charges", "method": {"name": "r²SCAN+rVV10, with Bader's analysis of the density", "program": "our DFT code", "known_error": "In our tests on over 100 crystals, our DFT code's and VASP's mean charges of an element differed by 0.01 e in the median, and by about 0.3 e at most, in perchlorates, where our DFT code's match a calculation with all the electrons."}, "notes": ["Sites are numbered by element in the order of the structure's list, and are given only where an element's atoms differ by 0.05 e or more.", "A Bader charge is not an oxidation state: in a salt it's usually smaller, and in an alloy it also counts how the atoms share the space.", "Our own script averages the atoms' charges, and gives any maximum of the density on a bond between two like atoms of a non-metal or metalloid to those atoms.", "The values leave out spin–orbit coupling.", "The remaining notes are on the crystal's structure and ground state.", "Without spin–orbit coupling, a narrow gap in r²SCAN+rVV10 of a compound of Sb, Te, Hg or Tl can be too wide as well as too narrow."], "values": {"mean_charges_e": {"Hg": 0.57, "In": 1.34, "S": -0.73}, "charges_of_unlike_sites_e": {"S1": -0.77, "S2": -0.76, "S3": -0.49, "S4": -0.79}, "mean_basin_volumes_Å3": {"Hg": 24.2, "In": 19.2, "S": 28.6}}, "structure": {"cell": {"a": 7.04, "c": 19.76}, "sites": [["Hg", "9b", 0.0015, 0.2987, 0], ["In", "3a", 0, 0, 0.1669], ["In", "3a", 0, 0, 0.4985], ["S", "3a", 0, 0, 0.2916], ["S", "3a", 0, 0, 0.6238], ["S", "3a", 0, 0, 0.9342], ["S", "9b", 0.0013, 0.3271, 0.7939]], "relaxed_in": "r²SCAN+rVV10", "starting_structure": "a calculated one, made by putting other elements into a structure from the Materials Project or the Crystallography Open Database and relaxing it with the learned potential PET-OMat"}, "ground_state": {"method": "r²SCAN+rVV10", "program": "our DFT code", "energy_above_hull_meV_per_atom": 66, "magnetic_order": "none"}, "run_times": {"this_property": ["Our DFT code, r²SCAN+rVV10 single point with Bader charges (11 atoms, 162 k-points): 81 s on 4 vCPUs (Intel Xeon)."]}}